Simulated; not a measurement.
{"formula": "Cu3Pd13S7", "space_group": "R3m", "property": "electric field gradients and quadrupole couplings", "method": {"name": "r²SCAN", "program": "dft", "known_error": "In our tests on 74 crystals, 83 quadrupole couplings of various elements lay typically 10% from the measured ones, and within 25% four times in five, though small ones can be far off."}, "notes": ["The gradients are for atoms at rest. Vzz is the tensor's principal value of largest size. A coupling is the size of eQVzz/h, for the isotope's tabulated quadrupole moment Q (Stone, IAEA, INDC(NDS)-0833, 2021). A site's number counts its element's sites in the structure's order."], "caution": "Some of these results are doubtful; see the notes after them.", "values": {"sites": {"Cu": {"Vzz_1e21_V_per_m2": 0.64, "asymmetry": 0.9, "Vzz_axis": "at right angles to c", "isotope": "63Cu", "quadrupole_coupling_size_MHz": 3.4, "highest_NQR_line_MHz": 1.92}, "Pd1": {"Vzz_1e21_V_per_m2": null}, "Pd2": {"Vzz_1e21_V_per_m2": null}, "Pd3": {"Vzz_1e21_V_per_m2": null}, "Pd4": {"Vzz_1e21_V_per_m2": null}, "S1": {"Vzz_1e21_V_per_m2": 0.32, "asymmetry": 0.0, "isotope": "33S", "quadrupole_coupling_size_MHz": 0.534, "highest_NQR_line_MHz": 0.267}, "S2": {"Vzz_1e21_V_per_m2": -2.94, "asymmetry": 0.01, "isotope": "33S", "quadrupole_coupling_size_MHz": 4.93, "highest_NQR_line_MHz": 2.47}, "S3": {"Vzz_1e21_V_per_m2": 1.41, "asymmetry": 0.27, "isotope": "33S", "quadrupole_coupling_size_MHz": 2.36, "highest_NQR_line_MHz": 1.2}}}, "structure": {"cell": {"a": 12.665, "c": 7.645}, "sites": [["Cu", "9b", 0.078, 0.922, 0], ["Pd", "3a", 0, 0, 0.2976], ["Pd", "9b", 0.0821, 0.9179, 0.5784], ["Pd", "9b", 0.1937, 0.8063, 0.1231], ["Pd", "18c", 0.0279, 0.3919, 0.4677], ["S", "3a", 0, 0, 0.7758], ["S", "9b", 0.1664, 0.8336, 0.4094], ["S", "9b", 0.2313, 0.7687, 0.838]], "relaxed_in": "r²SCAN", "starting_structure": "a calculated one from the Materials Project"}, "ground_state": {"method": "r²SCAN", "program": "dft", "energy_above_hull_meV_per_atom": 1, "magnetic_order": "none"}, "notes_on_the_results": {"notes": ["In 10²¹ V/m², Vzz comes out as +1.06 (asymmetry 0.00) at Pd1, +4.3 (asymmetry 0.18) at Pd2, +2.49 (asymmetry 0.50) at Pd3 and +2.61 (asymmetry 0.39) at Pd4. That isn't given as a value, since it's what is left of large parts that cancel, on which our codes have disagreed.", "By Löwdin's projections, Cu's d orbitals hold 9.77 electrons, and dxy + dx²−y² − (dxz + dyz)/2 − dz² is +0.02, with z along the axis of Vzz. These counts move charge from anions to cations, so they compare only between sites with like neighbours, and to about 0.03 electron. A positive imbalance makes Vzz more positive, but uneven p orbitals, which aren't counted, often outweigh it.", "At S1, S2 and S3, a coarser mesh of k-points may change the gradient by up to a quarter, or by 0.04 × 10²¹ V/m² where it is small.", "Where the asymmetry is near 1, Vzz's sign and axis say little."]}, "run_times": {"this_property": ["r²SCAN single point with electric field gradients, 2 runs (23 atoms): 45 s (256 k-points) and 1.9 min (500 k-points) on 16 vCPUs (Intel Xeon).", "r²SCAN single point (23 atoms, 256 k-points): 71 s on 16 vCPUs (Intel Xeon).", "Together these used 61 vCPU-minutes."]}}